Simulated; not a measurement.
{"formula": "NiMnNp2S5", "space_group": "Cmc2_1", "property": "Bader charges", "method": {"name": "r²SCAN, with Bader's analysis of the density", "program": "our DFT code", "known_error": "In our tests on over 100 crystals, our DFT code's and VASP's mean charges of an element differed by 0.01 e in the median, and by about 0.3 e at most, in perchlorates, where our DFT code's match a calculation with all the electrons."}, "notes": ["Sites are numbered by element in the order of the structure's list, and are given only where an element's atoms differ by 0.05 e or more.", "A Bader charge is not an oxidation state: in a salt it's usually smaller, and in an alloy it also counts how the atoms share the space.", "Our own script averages the atoms' charges, and gives any maximum of the density on a bond between two like atoms of a non-metal or metalloid to those atoms.", "Electrons between the atoms, as in an electride, count as an atom's unless the density has a maximum there.", "The values leave out spin–orbit coupling.", "The remaining notes are on the crystal's structure and ground state.", "A partly filled 5f shell has several states in r²SCAN, and a calculation can end in one that is up to 0.1 eV per atom above the lowest, with another gap and another ranking of the magnetic orders.", "The ground state's moments on neptunium are the spins alone, without the orbital moments that spin–orbit coupling brings. The real moments on neptunium, and their order, may be quite different, or they may vanish.", "r²SCAN puts the filled 5f levels of neptunium too high and the empty ones too low, which can close a gap, and then makes its magnetic order unreliable.", "Without a U, r²SCAN can turn an insulating sulfide or selenide with moments into a metal, as r²SCAN did GaV₄S₈ in our tests, though most such metals had no gap in HSE06 either.", "r²SCAN can give a metal moments that are too large, or that the real one lacks, and can choose the wrong order."], "caution": "The crystal's structure or ground state is in some doubt; see the notes after the results.", "structure": {"cell": {"a": 3.821, "b": 15.985, "c": 11.428}, "sites": [["Ni", "4a", 0, 0.0659, 0], ["Mn", "4a", 0, 0.3198, 0.4085], ["Np", "4a", 0, 0.3755, 0.7412], ["Np", "4a", 0, 0.3834, 0.0974], ["S", "4a", 0, 0.0023, 0.1727], ["S", "4a", 0, 0.1625, 0.4217], ["S", "4a", 0, 0.194, 0.7604], ["S", "4a", 0, 0.1933, 0.0794], ["S", "4a", 0, 0.4804, 0.4123]], "relaxed_in": "r²SCAN", "starting_structure": "a calculated one from the Alexandria database"}, "values": {"mean_charges_e": {"Ni": 0.55, "Mn": 1.26, "Np": 1.89, "S": -1.12}, "charges_of_unlike_sites_e": {"S1": -1.08, "S2": -1.21, "S3": -1.18, "S4": -1.11, "S5": -1.0}, "mean_basin_volumes_Å3": {"Ni": 11.6, "Mn": 11.3, "Np": 19.5, "S": 22.5}}, "ground_state": {"method": "r²SCAN", "program": "our DFT code", "energy_above_hull_meV_per_atom": 53, "magnetic_order": "ferrimagnetic", "kind_of_order_is_decided_in_this_method": false}, "notes_on_the_results": {"notes": ["The remaining notes are on the crystal's structure and ground state.", "The magnetic order is undecided, since the lowest states are too close to rank with confidence.", "Spin–orbit coupling takes the ground state's density of states at the Fermi level from 0.30 to 0.58 per eV per atom. So large a change may come from a sharp peak, and is then unreliable."]}, "run_times": {"this_property": ["Our DFT code, r²SCAN single point with Bader charges (18 atoms, 324 k-points, spin-polarised): 18 min on 16 vCPUs (Intel Xeon)."]}}